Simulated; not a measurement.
{"formula": "Na2O2·8H2O", "space_group": "C2/c", "property": "surface energy and band edges", "of": {"face": "(0 0 1)", "terminations": ["OH2 (out of O2H3), with H at 0.37 Å beneath it as cut", "OH (out of O2H3), with O2H3 at 0.90 Å beneath it as cut"]}, "method": {"name": "r²SCAN+rVV10 on a slab, with HSE06 for the band edges that are marked so", "program": "dft", "known_error": "In our tests on ten faces, ionisation energies were on average 0.4 eV off in HSE06 and 0.8 in r²SCAN, and up to 1.1 and 1.7 too low (MgO), and seven faces' affinities 0.3 and 0.4 eV off on average, and up to 0.9 and 1.2; the surface energy is untested."}, "notes": ["The band edges are the crystal's own, and leave out the face's states in the gap, which either side may hold.", "Layers, chains or molecules can stay where the learned potential left them, with forces under the limit, so the outer atoms' moves are unsure.", "The cut isn't flat, but goes round some atoms.", "The cut breaks 4.4 Na–O (2.37 Å) and 2.2 O–H (1.01 Å) bonds per nm², besides 6.6 H···O (1.56 to 1.71 Å) hydrogen bonds, for the two new faces together.", "The slab's two sides differ, so its energy and stress are their means, and any pair of numbers is in the order of the terminations.", "The slab is bare and stoichiometric. A learned potential (PET-OMat) chose its cut and starting positions, from which r²SCAN+rVV10 relaxed it, with its middle held. A reconstruction may have been missed.", "The remaining notes are on the crystal's structure and ground state.", "The gap in r²SCAN+rVV10 is typically 20 to 30% too narrow, by our tests."], "caution": "Some of these results are doubtful; see the notes after them.", "values": {"mean_surface_energy_J_per_m2": 0.39, "ionisation_energy_eV": [5.15, 5.01], "electron_affinity_eV": [0.83, 0.7], "ionisation_energy_hse06_eV": [5.99, 5.87], "electron_affinity_hse06_eV": [0.37, 0.26], "filled_surface_states_above_valence_top_eV": 0.16, "empty_surface_states_below_conduction_bottom_eV": 0.18, "mean_tensile_surface_stress_averaged_over_directions_N_per_m": 0.3, "outer_atoms_move_out_from_slab_middle_A": [{"H": {"least": -0.25, "greatest": 0.35}, "O": -0.54}, {"H": 0.72, "O": -0.27}]}, "structure": {"cell": {"a": 14.143, "b": 6.391, "c": 11.007, "beta": 118.23}, "sites": [["Na", "8f", 0.2014, 0.0057, 0.432], ["O", "8f", 0.0192, 0.4772, 0.6983], ["O", "8f", 0.0419, 0.1623, 0.4164], ["O", "8f", 0.1118, 0.1264, 0.7043], ["O", "8f", 0.1449, 0.3035, 0.014], ["O", "8f", 0.2128, 0.3404, 0.3438], ["H", "8f", 0.0215, 0.3075, 0.3753], ["H", "8f", 0.0688, 0.174, 0.5157], ["H", "8f", 0.0542, 0.0202, 0.6655], ["H", "8f", 0.0766, 0.2616, 0.7087], ["H", "8f", 0.081, 0.3689, 0.9347], ["H", "8f", 0.1195, 0.2583, 0.0771], ["H", "8f", 0.1441, 0.4136, 0.2855], ["H", "8f", 0.2375, 0.1307, 0.6923]], "relaxed_in": "r²SCAN+rVV10", "starting_structure": "a measured one from the Crystallography Open Database", "slab": {"atoms": 168, "thickness_A": 29.1, "surface_cell": {"a": 6.39, "b": 7.76, "gamma": 114.3}}}, "ground_state": {"method": "r²SCAN+rVV10", "program": "dft", "energy_above_hull_meV_per_atom": 16, "magnetic_order": "none"}, "notes_on_the_results": {"notes": ["Relaxing forms new O–H bonds of 0.96 Å in place of severed ones.", "It moves H atoms by up to 1.4 Å, so the values are of a face that has rearranged, and may no longer end as it was cut.", "The lowest of the face's empty states lies only 0.88 eV under the lower of the two vacuum levels. If it's on that side, it may reach well outside the face.", "The remaining notes are on the crystal's structure and ground state.", "Its volume ends 7% smaller than in the measured structure from which it began. The calculation leaves out thermal and zero-point expansion."]}, "run_times": {"this_property": ["The learned potential PET-OMat, first guess at the structure, which DFT may not use (56 atoms): 14 s on 4 vCPUs (Intel Xeon).", "The learned potential PET-OMat, screening and relaxations of candidate slabs, 4 runs: from 5.2 min (at most 128 atoms, 1 face) to 21 min (at most 200 atoms, 6 faces) on 16 vCPUs (Intel Xeon), summing to 51 min.", "r²SCAN+rVV10 relaxation in a fixed cell, 6 runs (cell with vacuum): from 37 s (112 atoms, 9 k-points, 11 steps) to 81 s (168 atoms, 6 k-points, 18 steps) on 16 vCPUs (AMD EPYC), summing to 5.6 min.", "r²SCAN+rVV10 single point, 13 runs: from 6 s (56 atoms, 40 k-points) to 47 s (168 atoms, 8 k-points, cell with vacuum) on 16 vCPUs, summing to 4.5 min.", "r²SCAN+rVV10 single point with band energies, 5 runs: from 5 s (56 atoms, 12 k-points, bands at 1 k-point) to 74 s (168 atoms, 12 k-points, bands at 20 k-points, cell with vacuum) on 16 vCPUs (AMD EPYC), summing to 3.0 min.", "HSE06 single point with band energies (56 atoms, 12 k-points, bands at 4 k-points): 19 s on 16 vCPUs (AMD EPYC).", "HSE06 single point, 3 runs (112 atoms, cell with vacuum): from 41 s (4 k-points) to 45 s (2 k-points) on 16 vCPUs (AMD EPYC), summing to 2.1 min.", "Together these used 18 vCPU-hours.", "These runs were for 3 cuts of its faces together."]}}